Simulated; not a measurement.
{"formula": "CaSe4Br6", "space_group": "P-1", "property": "relaxed structure and formation energy", "method": {"name": "r²SCAN+rVV10", "program": "dft"}, "notes": ["The hull is built from a list of measured and predicted phases of these elements, in the same method. Most of those were relaxed by a learned potential and then loosely by DFT, which in a few left the potential's cell as it was.", "A label such as Se1 counts that element's sites, in the structure's order.", "The formation energy is relative to fcc Ca, trigonal Se and solid Br₂.", "Our list of phases has no other structure of this formula, so none was compared.", "The gap of a halide in r²SCAN+rVV10 is typically 25 to 35% too narrow, by our tests."], "caution": "Some of these results are doubtful; see the notes after them.", "values": {"formation_energy_eV_per_atom": -0.653, "energy_above_hull_meV_per_atom": 44, "cohesive_energy_eV_per_atom": 2.64, "band_gap_eV": 1.66, "gap_is_direct": false, "least_direct_gap_eV": 1.79, "density_g_per_cm3": 4.23, "volume_Å3_per_atom": 29.83, "magnetic_order": "none", "dimensions_of_bonding": 3, "is_polar": false, "nearest_neighbours_Å": {"Se–Se": 2.37, "Se–Br": 2.56, "Ca–Br": 2.81}, "neighbours": {"Ca": "6 Br (2 at 2.81, 2 at 2.92 and 2 at 3.01 Å) [CaBr₆ octahedron, angles 82 to 98°]", "Se1": "2 Se at 2.37 and 2.48 Å and 2 Br at 2.56 and 2.79 Å", "Se2": "2 Se at 2.37 and 2.48 Å (91° apart) and 2 Br at 2.84 and 3.15 Å", "Br1": "1 Se at 2.56 Å and 1 Ca at 2.92 Å", "Br2": "1 Ca at 2.81 Å and 1 Se at 2.84 Å", "Br3": "2 Se at 2.79 and 3.15 Å and 1 Ca at 3.01 Å"}, "lowest_mixture_of_other_formulas": [{"formula": "SeBr4", "space_group": "C2/c", "share_of_atoms": 0.455, "formation_energy_eV_per_atom": -0.154, "structure_is_by_analogy": true}, {"formula": "CaBr2", "space_group": "R-3m", "share_of_atoms": 0.273, "formation_energy_eV_per_atom": -2.298, "structure_is_from": "Alexandria"}, {"formula": "Se", "share_of_atoms": 0.273}], "energy_above_that_mixture_meV_per_atom": 44}, "structure": {"cell": {"a": 6.583, "b": 7.034, "c": 8.155, "alpha": 81.2, "beta": 61.56, "gamma": 86.57}, "sites": [["Ca", "1a", 0, 0, 0], ["Se", "2i", 0.087, 0.5438, 0.66], ["Se", "2i", 0.2302, 0.6231, 0.3151], ["Br", "2i", 0.1229, 0.1383, 0.2612], ["Br", "2i", 0.2885, 0.6796, 0.9431], ["Br", "2i", 0.3612, 0.2218, 0.6424]], "relaxed_in": "r²SCAN+rVV10", "before_relaxation": {"source": "a calculated one from the Alexandria database", "space_group": "P-1", "cell": {"a": 6.738, "b": 7.52, "c": 8.191, "alpha": 81.14, "beta": 67.29, "gamma": 88.01}, "sites": [["Ca", "1a", 0, 0, 0], ["Se", "2i", 0.0894, 0.5316, 0.6749], ["Se", "2i", 0.2177, 0.6177, 0.3204], ["Br", "2i", 0.0784, 0.1544, 0.2783], ["Br", "2i", 0.3209, 0.7272, 0.9748], ["Br", "2i", 0.3309, 0.2318, 0.6841]]}}, "notes_on_the_results": {"notes": ["DFT reaches this structure both by itself and after a learned potential has taken the relaxation's first steps. No distortion of lower symmetry was looked for, except any that an order of spins or orbitals brings, so the crystal may be unstable against one.", "The crystal's relaxation moved far from the starting structure.", "The CaBr₂ in the mixture lies 7 meV per atom below a measured form, which is in space group Pnnm (COD 4031227).", "No moments survive from a start with parallel spins.", "The band gap is indirect, from a point near k = (0.12, 0.15, 0.22) to a point near k = (0.32, −0.12, 0.4). The least direct gap lies at a point near k = (0.37, −0.1, 0.3). Here k is in the reciprocal axes of the conventional cell."], "on_the_method": {"known_error": "On compounds with a large volume per atom in our tests, it missed measured formation enthalpies by 0.06 eV per atom and volumes by 1.7% on average. Its competing phases and elements may have used any of our builds. Put on one zero, their energies agreed within 0.13 meV per atom in nine of ten, but about one magnetic run in fifty ended in another state."}}, "run_times": {"relaxation_and_ground_state": ["The learned potential PET-MAD, first guess at the structure, which DFT may not use (11 atoms): 8 s on 4 vCPUs (AMD EPYC).", "r²SCAN+rVV10 single point, 2 runs (11 atoms, 36 k-points, spin-polarised): 6 to 8 s each on 16 vCPUs (Intel Xeon).", "r²SCAN+rVV10 relaxation, 4 runs (11 atoms): from 9 s (18 k-points, 11 steps) to 19 s (36 k-points, 13 steps) on 16 vCPUs (Intel Xeon), summing to 51 s.", "r²SCAN+rVV10 single point with band energies, 3 runs (11 atoms, 36 k-points): from 9 s (bands at 60 k-points) to 14 s (bands at 141 k-points) on 16 vCPUs (Intel Xeon), summing to 34 s.", "Together these used 27 vCPU-minutes."]}}